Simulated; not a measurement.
{"formula": "Ca2IrGa3", "space_group": "P6_3/mmc", "property": "plasma frequency and Fermi velocity", "method": {"name": "r²SCAN", "program": "The DFT code and BoltzTraP2 26.3.1", "known_error": "In our tests on 28 metals, its plasma frequencies missed the measured ones by 13% in the median and were mostly too high, most of all in the magnets Fe and FeSn, at 1.7 and 2.6 times the measured."}, "notes": ["BoltzTraP2 interpolated the bands from 488 irreducible k-points. The sums over the Fermi surface are at 300 K, without spin–orbit coupling. The plasma frequency is Drude's, unscreened. All electrons are taken to have one mean free path λ, which isn't calculated. Correlations that make electrons heavier are left out."], "values": {"plasma_frequency_eV": 3.66, "rms_fermi_velocity_1e5_m_per_s": 4.95, "resistivity_times_mean_free_path_1e-16_ohm_m2": 18.9, "lowest_plasma_frequency_eV": 3.39, "highest_plasma_frequency_eV": 3.79, "resistivity_times_mean_free_path_along_best_axis_1e-16_ohm_m2": 17.8, "resistivity_times_mean_free_path_along_worst_axis_1e-16_ohm_m2": 21.7}, "structure": {"cell": {"a": 5.497, "c": 8.643}, "sites": [["Ca", "4f", "1/3", "2/3", 0.0528], ["Ir", "2a", 0, 0, 0], ["Ga", "6h", 0.838, 0.676, 0.25]], "relaxed_in": "r²SCAN", "starting_structure": "a calculated one from the Alexandria database"}, "ground_state": {"method": "r²SCAN", "program": "dft", "energy_above_hull_meV_per_atom": 0, "magnetic_order": "none"}, "notes_on_the_results": {"notes": ["The plasma frequency is 3.79 eV in the ab plane and 3.39 along c, with a root mean square of 3.66. On their own k-mesh, these sums have 0.40 states per eV and atom at the Fermi level.", "The resistivity times λ is 17.8 × 10⁻¹⁶ Ω m² in the ab plane and 21.7 along c, with a harmonic mean of 18.9."]}, "run_times": {"this_property": ["r²SCAN single point with band energies (12 atoms, 245 k-points, bands at 48 k-points): 20 s on 4 vCPUs (AMD EPYC).", "r²SCAN single point with band energies, 6 runs (12 atoms, 245 k-points): from 12 s (bands at 95 k-points) to 26 s (bands at 320 k-points) on 16 vCPUs (AMD EPYC), summing to 1.9 min.", "BoltzTraP2, band interpolation and Boltzmann transport, 4 runs (12 atoms, 6 bands): from 5 s (95 irreducible k-points) to 7 s (198 irreducible k-points) on 4 vCPUs (Intel Xeon), summing to 23 s.", "Together these used 34 vCPU-minutes."]}}